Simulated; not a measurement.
{"material": "amorphous SiO₂/largely crystalline HfO₂ with an oxide layer of 75% Po and 25% Ra", "family": "dipole layers between amorphous silica and largely crystalline hafnia", "design": {"dopant": "Ra", "codopant": "Po", "share": 75}, "added_cations_1e14_per_cm2": {"Po": 5.44, "Ra": 1.81}, "method": "Learned potentials made this structure. NEP89 quenched the two films, and PET-MAD relaxed them, and then, with every mass set to 25 u, melted the middle of the stack at 5000 K, held it at 3200 K for 4.5 ps, cooled it to 1400 K in 9 ps and then to 100 K, and relaxed it. r²SCAN at 500 eV (PAW, Γ point, dipole correction) then relaxed it for up to 12 steps, towards 0.12 eV/Å. Atoms tagged 0 stayed where the potentials put them, and those tagged 2 moved as one body. The undoped stacks' and crystalline oxides' values were calculated beforehand in the DFT code, with the same PAW files. A threshold shift is the vacuum step of a blank, which is the same stack with a layer of HfO₂, less this stack's.", "check_against_measurements": "This method missed its check: for six elements, differences between mean shifts were 0.32 V off, where 0.25 was allowed and predicting no change gives 0.44. That supports a large change's direction, and not its size. The other quantities are unchecked. No measured shift was compared for Po. No measured shift was compared for Ra.", "limits": "There is no silicon channel, gate metal or fixed charge, and the layer was put at the interface by hand. The potentials have no explicit long-range electrostatics. PET-MAD's energies favour large dipoles more than r²SCAN's do, so it probably exaggerates differences between layers. The slab's free faces can set its gap. The melt's height is fixed by an assumed volume for each oxide, which the added thickness mostly repeats.", "note": "This is one small glass. Its step scatters from glass to glass by 0.6 to 1.2 V, depending on the layer, so only the mean of many is a prediction. A state's shares are as the DFT code divides it among the atoms, and another division would give other shares.", "zero_of_the_shifts": "The blank only adds HfO₂ to HfO₂, which should shift nothing, yet its vacuum step lies 0.26 ± 0.05 V from that of the stack with no layer, for an unknown cause. So the zero of these shifts is unsure by about that much, and those from the blank were mostly more negative than the measured ones.", "threshold_shift_of_all_cells_V": {"mean": -1.266, "standard_error": 0.074, "cells": 126, "mean_from_the_stack_with_no_layer": -0.997}, "r2SCAN": {"vacuum_step_hafnia_less_silica_eV": -0.741, "slab_gap_eV": 2.641, "highest_filled_state_shares": {"O": 0.94, "Si": 0.0, "Hf": 0.06, "Po": 0.0, "Ra": 0.0}, "lowest_empty_state_shares": {"O": 0.46, "Si": 0.01, "Hf": 0.02, "Po": 0.5, "Ra": 0.01}, "threshold_shift_V": -0.949, "largest_force_left_eV_per_angstrom": 0.248, "dopants": {"Po": {"effective_coordination_number": 3.54, "oxygen_bond_angstrom": 2.059, "share_of_its_oxygens_on_Si": 0.24, "share_of_its_oxygens_on_Hf": 0.47}, "Ra": {"effective_coordination_number": 6.84, "oxygen_bond_angstrom": 2.792, "share_of_its_oxygens_on_Si": 0.14, "share_of_its_oxygens_on_Hf": 0.71}}, "Si_O_Si_bridges": 45, "oxygens_on_one_Si": 7, "O_O_bonds": 0}, "structure_from_the_learned_potentials": {"cell_angstrom": [10.5, 10.5, 30.0], "elements": "O O O O O O O O O Si O O Si Si O Si Si Si O O O O O O O Si O O O O O Si O O O O O O O O O O Si Si Si O Si O O O Si O O O Si Si O O Si Si Si O Si O Si Si O O Si O Si Si O Hf O O O O O O O Hf Hf O O O Hf Hf O Hf O O O Hf Hf O Hf O O O Hf O O O O O O Hf O O O O Hf O O Hf O Hf Hf O O O O Hf O Hf O O O O O Hf O Hf Hf O Hf Hf O Hf O Hf O O Po Po Po O O O O O O O Ra Ra O Po O O Po O Po O O O", "tags": "1001000100101011101011011101100011011110001100100000001011101111101100002221211212211121211222111111121212112122211111221221121112222212212221221111111111111111111111", "positions_angstrom": [[2.83, 2.483, 10.564], [7.977, 2.748, 7.001], [0.426, 9.484, 7.583], [3.276, 10.244, 12.392], [2.584, 2.646, 5.873], [4.185, 0.449, 6.334], [9.515, 9.741, 5.396], [1.84, 5.603, 10.141], [2.039, 4.202, 7.9], [7.746, 1.691, 8.196], [0.455, 10.057, 12.232], [6.371, 1.012, 7.74], [3.331, 1.821, 9.156], [0.568, 9.525, 5.957], [1.878, 8.85, 14.023], [5.069, 4.365, 9.334], [1.326, 6.364, 11.459], [9.56, 9.828, 8.371], [6.527, 10.343, 10.222], [1.297, 8.131, 5.459], [8.422, 6.159, 10.276], [4.486, 2.936, 8.668], [8.597, 4.931, 5.759], [9.185, 7.943, 11.962], [7.492, 2.164, 9.771], [4.059, 2.915, 11.602], [0.085, 3.268, 6.371], [6.394, 0.649, 15.105], [7.626, 1.037, 12.24], [8.351, 9.051, 7.616], [9.152, 0.88, 8.201], [5.559, 10.349, 6.992], [5.325, 1.872, 11.475], [1.091, 7.896, 10.962], [2.138, 6.81, 7.635], [4.003, 0.455, 9.665], [9.731, 9.513, 9.934], [4.258, 7.966, 13.288], [3.491, 3.068, 13.078], [9.245, 4.48, 8.343], [2.243, 1.184, 8.026], [7.773, 6.522, 7.71], [8.946, 6.313, 11.809], [4.581, 9.247, 12.362], [9.147, 3.828, 6.835], [1.614, 5.299, 5.577], [2.823, 7.489, 13.895], [8.038, 7.598, 5.374], [1.598, 0.23, 5.624], [6.657, 4.666, 8.97], [1.607, 3.85, 6.381], [4.051, 5.562, 8.893], [10.165, 6.702, 6.739], [6.602, 9.758, 5.853], [6.711, 1.283, 10.912], [1.216, 6.734, 6.3], [9.276, 3.666, 15.084], [9.874, 1.042, 18.678], [5.092, 9.795, 9.723], [2.69, 1.112, 6.456], [7.295, 0.193, 13.727], [3.266, 7.106, 15.394], [10.338, 8.872, 11.272], [4.706, 8.701, 10.841], [1.827, 10.266, 13.13], [8.066, 5.465, 8.891], [4.801, 4.249, 10.958], [6.7, 3.295, 13.933], [8.619, 6.443, 6.338], [5.19, 9.317, 8.224], [2.451, 5.576, 8.648], [8.099, 9.102, 6.004], [5.543, 3.993, 22.809], [4.074, 7.494, 24.196], [2.778, 2.247, 24.571], [5.328, 6.068, 17.62], [5.22, 9.243, 24.622], [6.183, 6.238, 20.832], [1.918, 2.129, 20.941], [8.073, 3.995, 22.619], [3.207, 7.0, 18.853], [6.66, 5.743, 23.1], [1.409, 2.246, 23.096], [2.341, 0.672, 18.574], [9.195, 8.989, 20.22], [0.442, 3.897, 19.418], [1.411, 9.245, 23.094], [2.503, 2.76, 14.873], [10.472, 2.243, 24.623], [4.194, 1.935, 18.049], [5.878, 8.435, 15.917], [2.779, 9.248, 24.569], [2.777, 5.75, 24.57], [4.074, 0.493, 24.199], [9.292, 4.038, 20.661], [2.274, 6.431, 12.788], [2.442, 4.014, 20.401], [5.624, 3.263, 18.01], [1.93, 5.871, 20.999], [4.587, 1.157, 19.917], [5.822, 9.964, 19.558], [2.824, 7.495, 22.612], [1.474, 9.376, 21.012], [5.218, 5.743, 24.622], [10.44, 5.641, 11.886], [8.028, 5.746, 24.575], [7.66, 3.679, 19.695], [6.139, 4.871, 19.173], [0.293, 3.996, 22.81], [6.756, 9.12, 21.104], [0.294, 7.496, 22.809], [10.472, 9.245, 24.622], [9.324, 7.495, 24.202], [1.217, 6.478, 17.009], [8.556, 1.221, 14.37], [6.973, 7.217, 17.032], [8.018, 5.479, 12.816], [2.816, 0.227, 20.516], [4.072, 3.993, 24.2], [8.074, 0.495, 22.617], [9.607, 2.176, 21.247], [8.03, 2.247, 24.576], [8.075, 7.494, 22.617], [0.982, 2.153, 18.311], [6.732, 8.417, 18.676], [6.661, 2.245, 23.102], [7.287, 0.831, 19.557], [7.723, 6.105, 18.596], [3.807, 1.77, 16.031], [2.823, 0.496, 22.613], [5.546, 0.495, 22.81], [9.326, 0.494, 24.2], [0.295, 0.495, 22.806], [1.409, 5.747, 23.096], [3.891, 6.935, 20.664], [5.22, 2.244, 24.626], [6.662, 9.245, 23.099], [8.973, 0.485, 20.432], [5.548, 7.494, 22.808], [9.324, 3.994, 24.203], [8.029, 9.248, 24.574], [7.856, 7.466, 20.337], [2.821, 3.995, 22.615], [10.471, 5.745, 24.624], [4.758, 10.064, 15.645], [3.338, 5.72, 16.936], [10.406, 5.476, 15.776], [2.797, 3.331, 18.512], [4.334, 4.489, 15.319], [7.124, 5.719, 15.584], [5.192, 0.104, 17.57], [8.881, 8.0, 16.633], [4.264, 4.856, 20.193], [10.268, 7.065, 14.388], [7.89, 2.205, 17.032], [0.613, 7.608, 19.283], [1.69, 1.085, 14.015], [9.756, 8.922, 15.09], [1.543, 4.631, 14.948], [8.049, 9.232, 14.031], [8.661, 3.043, 13.32], [9.293, 6.053, 20.747], [5.896, 5.187, 14.11], [4.128, 9.03, 20.397], [5.862, 9.955, 13.028], [1.086, 2.446, 16.425]]}, "structure_after_r2SCAN": {"cell_angstrom": [10.5, 10.5, 30.0], "elements": "O O O O O O O O O Si O O Si Si O Si Si Si O O O O O O O Si O O O O O Si O O O O O O O O O O Si Si Si O Si O O O Si O O O Si Si O O Si Si Si O Si O Si Si O O Si O Si Si O Hf O O O O O O O Hf Hf O O O Hf Hf O Hf O O O Hf Hf O Hf O O O Hf O O O O O O Hf O O O O Hf O O Hf O Hf Hf O O O O Hf O Hf O O O O O Hf O Hf Hf O Hf Hf O Hf O Hf O O Po Po Po O O O O O O O Ra Ra O Po O O Po O Po O O O", "tags": "1001000100101011101011011101100011011110001100100000001011101111101100002221211212211121211222111111121212112122211111221221121112222212212221221111111111111111111111", "positions_angstrom": [[2.825, 2.502, 10.553], [7.977, 2.748, 7.001], [0.426, 9.484, 7.583], [3.206, 10.284, 12.368], [2.584, 2.646, 5.873], [4.185, 0.449, 6.334], [9.515, 9.741, 5.396], [1.867, 5.627, 10.148], [2.039, 4.202, 7.9], [7.746, 1.691, 8.196], [0.392, 10.064, 12.23], [6.371, 1.012, 7.74], [3.33, 1.827, 9.155], [0.568, 9.525, 5.957], [1.838, 8.981, 14.063], [5.071, 4.37, 9.328], [1.342, 6.4, 11.459], [9.56, 9.828, 8.371], [6.502, 10.334, 10.229], [1.297, 8.131, 5.459], [8.44, 6.137, 10.278], [4.487, 2.938, 8.666], [8.597, 4.931, 5.759], [9.179, 7.924, 11.954], [7.485, 2.157, 9.767], [4.06, 2.939, 11.582], [0.085, 3.268, 6.371], [6.318, 0.682, 15.052], [7.587, 1.067, 12.247], [8.351, 9.051, 7.616], [9.152, 0.88, 8.201], [5.559, 10.349, 6.992], [5.306, 1.886, 11.443], [1.073, 7.918, 10.931], [2.138, 6.81, 7.635], [3.987, 0.452, 9.654], [9.699, 9.504, 9.928], [4.196, 8.055, 13.401], [3.511, 3.111, 13.055], [9.245, 4.48, 8.343], [2.243, 1.184, 8.026], [7.773, 6.522, 7.71], [8.968, 6.285, 11.815], [4.505, 9.276, 12.382], [9.147, 3.828, 6.835], [1.614, 5.299, 5.577], [2.73, 7.583, 13.961], [8.038, 7.598, 5.374], [1.598, 0.23, 5.624], [6.657, 4.666, 8.97], [1.607, 3.85, 6.381], [4.051, 5.562, 8.893], [10.165, 6.702, 6.739], [6.602, 9.758, 5.853], [6.693, 1.282, 10.905], [1.216, 6.734, 6.3], [9.147, 3.599, 15.25], [9.859, 1.237, 18.693], [5.066, 9.784, 9.732], [2.69, 1.112, 6.456], [7.218, 0.189, 13.698], [2.953, 7.173, 15.493], [10.311, 8.867, 11.264], [4.641, 8.708, 10.862], [1.763, 10.339, 13.114], [8.066, 5.465, 8.891], [4.811, 4.268, 10.95], [6.653, 3.315, 13.982], [8.619, 6.443, 6.338], [5.19, 9.317, 8.224], [2.451, 5.576, 8.648], [8.099, 9.102, 6.004], [5.479, 4.172, 22.774], [4.01, 7.673, 24.162], [2.714, 2.426, 24.537], [5.344, 6.227, 17.67], [5.156, 9.422, 24.587], [6.21, 6.342, 20.855], [1.89, 2.303, 20.886], [8.009, 4.174, 22.584], [3.129, 7.222, 18.723], [6.596, 5.922, 23.065], [1.345, 2.426, 23.062], [2.294, 0.9, 18.536], [9.161, 9.162, 20.233], [0.44, 4.083, 19.494], [1.346, 9.424, 23.06], [2.433, 2.859, 14.804], [10.407, 2.422, 24.588], [4.125, 2.104, 18.019], [5.727, 8.521, 15.934], [2.715, 9.427, 24.534], [2.713, 5.929, 24.536], [4.009, 0.673, 24.164], [9.256, 4.221, 20.685], [2.271, 6.549, 12.787], [2.403, 4.209, 20.388], [5.545, 3.44, 18.014], [1.912, 6.088, 20.938], [4.538, 1.307, 19.87], [5.787, 10.126, 19.541], [2.76, 7.674, 22.577], [1.423, 9.54, 20.95], [5.154, 5.922, 24.587], [10.472, 5.648, 11.872], [7.964, 5.926, 24.541], [7.686, 3.836, 19.628], [6.152, 5.034, 19.17], [0.229, 4.175, 22.775], [6.67, 9.262, 21.08], [0.23, 7.675, 22.774], [10.408, 9.424, 24.587], [9.26, 7.674, 24.167], [1.108, 5.946, 17.151], [8.532, 1.141, 14.385], [6.948, 7.371, 17.026], [8.071, 5.451, 12.84], [2.752, 0.393, 20.486], [4.008, 4.172, 24.165], [8.01, 0.674, 22.583], [9.58, 2.357, 21.27], [7.966, 2.426, 24.542], [8.011, 7.673, 22.583], [0.932, 2.38, 18.328], [6.719, 8.612, 18.632], [6.597, 2.425, 23.067], [7.268, 0.971, 19.584], [7.736, 6.303, 18.587], [3.708, 1.868, 16.007], [2.759, 0.675, 22.578], [5.481, 0.675, 22.775], [9.262, 0.673, 24.166], [0.231, 0.674, 22.771], [1.345, 5.926, 23.061], [3.777, 7.139, 20.618], [5.156, 2.423, 24.592], [6.597, 9.424, 23.064], [8.97, 0.658, 20.447], [5.483, 7.673, 22.774], [9.259, 4.174, 24.169], [7.965, 9.427, 24.54], [7.831, 7.642, 20.349], [2.757, 4.175, 22.58], [10.407, 5.925, 24.59], [4.695, 10.189, 15.666], [3.322, 5.827, 17.088], [10.374, 5.424, 15.614], [2.781, 3.562, 18.488], [4.277, 4.6, 15.3], [7.06, 5.881, 15.54], [5.204, 0.3, 17.531], [8.849, 8.22, 16.602], [4.21, 5.117, 20.102], [10.311, 7.212, 14.388], [7.746, 2.096, 17.12], [0.492, 7.723, 19.109], [1.598, 1.185, 13.959], [9.664, 9.012, 14.986], [1.333, 4.611, 14.534], [7.945, 9.204, 13.969], [8.598, 3.013, 13.462], [9.277, 6.231, 20.754], [5.836, 5.214, 14.138], [4.069, 9.182, 20.33], [5.793, 10.002, 12.978], [1.068, 2.751, 16.441]]}, "run_times": ["melt and quench of 2 cells with the learned potential PET-MAD, 64 runs (166 atoms): 2,063 to 6,003 s each on 4 vCPUs (AMD EPYC, Intel Xeon).", "r²SCAN relaxation, 128 runs (166 atoms): 557 to 3,109 s each on 16 vCPUs (AMD EPYC, Intel Xeon).", "HSE06 single point, 4 runs (166 atoms): 847 to 1,569 s each on 16 vCPUs (AMD EPYC, Intel Xeon)."]}